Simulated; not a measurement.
{"formula": "VRu3Ir", "space_group": "P2_1/m", "property": "orbital make-up of the electronic states", "method": {"name": "r²SCAN, with Löwdin's projections of the states", "program": "our DFT code", "known_error": "In our tests on 61 crystals, our DFT code and VASP agreed within 0.05 eV on a centre and 1 point on a share nine times in ten, but another choice of orbitals often changes a share by 10 to 60% of itself, and typically moves a centre by 0.1 eV, or by 0.3 for an early metal's d and 0.7 for a metal's p."}, "notes": ["Our DFT code projects the states on free atoms' orbitals, made orthogonal by Löwdin's method, and our own script averages over energy, so counts and shares are approximate.", "A shell's centre is the mean energy of the middle 80% of its filled states, over all its element's atoms, and its marks are the means around their 10% and 90% points. Its count includes its share of the bonds, so a formally empty shell has one too.", "Energies are from the Fermi level, and states are counted down to −12 eV, or −17 for V 3d. A shell may have gaps between its marks, so its centre is a mean and needn't be a level. Weight in a distant band can pull a mark far out, and the centre too.", "Densities of states are of both spins, and are converged to about 5%, except beside narrow peaks and in dips. Those at the Fermi level are averaged over about 0.1 eV, so beside a steep edge they take in its tail.", "The rest of the states lies in shells that aren't named, such as most elements' outer s, or in no orbital, as between the atoms. Most metals' empty p shells aren't projected on, so their neighbours' counts and shares take in part of that weight.", "These states are calculated without spin–orbit coupling, which would split Ir 5d.", "The remaining notes are on the crystal's structure and ground state.", "r²SCAN can give a metal moments that are too large, or that the real one lacks, and can choose the wrong order."], "caution": "The crystal's structure or ground state is in some doubt; see the notes after the results.", "values": {"filled_shells": {"V 3d": {"electrons_per_atom": 3.8, "centre_eV": -1.95, "lower_mark_eV": -4.8, "upper_mark_eV": -0.4}, "Ru 4d": {"electrons_per_atom": 7.2, "centre_eV": -3.1, "lower_mark_eV": -5.7, "upper_mark_eV": -0.8}, "Ir 5d": {"electrons_per_atom": 7.8, "centre_eV": -3.82, "lower_mark_eV": -5.9, "upper_mark_eV": -1.1}}, "states_at_the_fermi_level_per_eV_per_atom": 0.8, "mean_states_per_eV_per_atom_in_ranges_from_the_fermi_level": {"−1.5 to 0 eV": 1.08, "−0.3 to 0 eV": 0.84, "0 to 0.3 eV": 0.77, "0 to 1.5 eV": 0.95}, "shares_at_the_fermi_level_percent": {"Ru 4d": 55, "V 3d": 24, "Ir 5d": 13, "the rest": 9}, "states_at_the_fermi_level_per_eV_per_atom_of_its_element": {"V 3d": 0.95, "Ru 4d": 0.73, "Ir 5d": 0.51}}, "structure": {"cell": {"a": 4.656, "b": 4.298, "c": 7.169, "beta": 108.4}, "sites": [["V", "2e", 0.0179, 0.25, 0.3896], ["Ru", "2e", 0.2326, 0.25, 0.7999], ["Ru", "2e", 0.6337, 0.25, 0.5965], ["Ru", "2e", 0.8341, 0.25, 0.9934], ["Ir", "2e", 0.4276, 0.25, 0.2028]], "relaxed_in": "r²SCAN", "starting_structure": "a calculated one from the Alexandria database"}, "ground_state": {"method": "r²SCAN", "program": "our DFT code", "energy_above_hull_meV_per_atom": 84, "magnetic_order": "ferromagnetic", "kind_of_order_is_decided_in_this_method": false}, "notes_on_the_results": {"notes": ["Within 1.5 eV of the Fermi level the density of states, per eV and atom and averaged over about 0.1 eV, is highest (1.34) at the upper end of that range. Within 1.5 eV of the Fermi level it is lowest (0.75) at +0.10 eV.", "The remaining notes are on the crystal's structure and ground state.", "The magnetic order is undecided, since the lowest states are too close to rank with confidence."]}, "run_times": {"this_property": ["Our DFT code, r²SCAN single point with density of states (10 atoms, 320 k-points, 2,250-point k-mesh for the density of states, spin-polarised): 3.7 min on 16 vCPUs (Intel Xeon)."]}}